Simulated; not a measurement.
{"formula": "Bi5Ti2O12", "space_group": "C2/m", "property": "a calculation that gave no result", "of": {"calculation": "a search for hops corrected by DFT", "settings": {"ion": "O", "by": "vacancy", "directions": 1}}, "method": {"name": "a search for hops corrected by DFT, for the crystal as relaxed in r²SCAN", "program": "UPET 0.3.1, and the DFT code"}, "notes": ["The remaining notes are on the crystal's structure and ground state.", "Without a U, r²SCAN can turn an insulating oxide or halide with moments into a metal.", "r²SCAN can give a metal moments that are too large, or that the real one lacks, and can choose the wrong order."], "caution": "The crystal's structure or ground state is in some doubt; see the notes after the results.", "structure": {"cell": {"a": 12.642, "b": 6.057, "c": 7.321, "beta": 107.55}, "sites": [["Bi", "2a", 0, 0, 0], ["Bi", "4i", 0.3085, 0, 0.1484], ["Bi", "4i", 0.3121, 0, 0.6662], ["Ti", "4h", 0, 0.2383, 0.5], ["O", "4i", 0.0018, 0, 0.3241], ["O", "4i", 0.4996, 0, 0.68], ["O", "8j", 0.1417, 0.242, 0.072], ["O", "8j", 0.1598, 0.2676, 0.5863]], "relaxed_in": "r²SCAN", "starting_structure": "a calculated one from the Alexandria database"}, "ground_state": {"method": "r²SCAN", "program": "dft", "energy_above_hull_meV_per_atom": 62, "magnetic_order": "ferromagnetic", "kind_of_order_is_decided_in_this_method": false}, "notes_on_the_results": {"notes": ["No barrier is given for O by vacancies, since DFT didn't settle the saddle in 10 steps from the learned potential's structure. The search ran in the learned potential PET-OMat, in a supercell of 76 atoms that repeats every 9.5 Å, with the crystal's lattice held. The vacancy is neutral, since the crystal is a metal. In PET-OMat the perfect supercell is slightly unstable: relaxed from small random shifts, its atoms end up to 0.19 Å from their sites, and its energy falls by 4.1 meV per atom, or 0.31 eV in all. The hops are those of the distorted supercell, with one of each kind standing for the rest. As the potential relaxes it in this supercell, without DFT, the vacancy is lowest at O3. It is 0.50 eV higher at O4, 1.01 eV higher at O1 and 1.13 eV higher at O2. Energies are counted from the vacancy's lowest form, and the potential's values, in the same supercell, are in brackets. Those values and all of the potential's other figures below come from structures that the potential relaxed and DFT didn't. The vacancy's hops calculated in r²SCAN are one from O3 to O3, of 2.93 Å along b, with its saddle at −0.13 eV (0.81); one from O3 to O3, of 3.22 Å, at 0.71 eV (0.82). DFT's steps broke off before they had settled the saddle at 0.71 eV, so that energy is only the last step's, and is no result. The potential's own energies, on structures that it relaxed and DFT didn't, give 0.82 eV in this supercell. DFT has no energy for the saddle that limits the path, so none of its figures counts as a value. The potential's own figures are also in doubt, since the top of a hop that may decide the barrier changes from 0.82 to 0.25 eV between supercells of 76 and 304 atoms. Within one search, any second potential only recalculates the energies, with no atom moved, and its figures aren't given here.", "The remaining notes are on the crystal's structure and ground state.", "The magnetic order is undecided, since the lowest states are too close to rank with confidence."]}, "run_times": {"this_calculation": ["The learned potential PET-OMat, relaxations and nudged elastic bands for a vacancy's hops, then single points of the smaller cell in MACE-MPA-0 (75 atoms, at least 9 paths, minima and saddles relaxed again with 303 atoms): 12 min on 16 vCPUs (Intel Xeon).", "The learned potential PET-OMat, finite-difference Hessian to precondition DFT's steps, 3 runs (75 atoms): 54 to 62 s each on 4 vCPUs (AMD EPYC), summing to 3.0 min.", "r²SCAN single point, 35 runs (75 atoms, 48 k-points, spin-polarised): 2.3 to 10 min each on 16 vCPUs, summing to 3.3 h.", "Together these used 56 vCPU-hours."]}}